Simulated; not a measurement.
{"formula": "K3CdNp2O9", "space_group": "P-3m1", "property": "relaxed structure and formation energy", "method": {"name": "r²SCAN", "program": "dft", "known_error": "On compounds of Pa to Cm in our tests, with or without rVV10, it missed over 50 measured formation enthalpies by 0.07 to 0.08 eV per atom and 147 volumes by 2.2% on average."}, "notes": ["A learned potential took the relaxation's first steps, and DFT finished it. No distortion of lower symmetry was looked for, except any that an order of spins or orbitals brings, so the crystal may be unstable against one.", "The values with spin–orbit coupling rest on a further run, with no atom moved and the spins started along c. All the others leave it out. With Pa to Cm we haven't tested the coupling's effect on the formation energy against measurement, and it can differ much between functionals and between programs.", "The hull is built from a list of measured and predicted phases of these elements, in the same method. Most of those were relaxed by a learned potential and then loosely by DFT, which in a few left the potential's cell as it was.", "In our tests the cohesive energies of Th to Cm missed by up to 1 eV per atom.", "The states at the Fermi level are averaged over about 0.1 eV.", "A label such as K1 counts that element's sites, in the structure's order.", "The formation energy is relative to bcc K, hcp Cd, α-Np and O₂ molecules.", "Our list of phases has no other structure of this formula, so none was compared.", "A partly filled 5f shell has several states in r²SCAN, and a calculation can end in one that is up to 0.1 eV per atom above the lowest, with another gap and another ranking of the magnetic orders.", "The moments on neptunium are the spins alone, without the orbital moment, which opposes the spin and is usually as large or larger. The real moments on neptunium, and their order, may be quite different, or they may vanish.", "Neptunium has no stable isotope, so this crystal is radioactive.", "r²SCAN can give a metal moments that are too large, or that the real one lacks, and can choose the wrong order."], "structure": {"cell": {"a": 5.989, "c": 7.369}, "sites": [["K", "1a", 0, 0, 0], ["K", "2d", "1/3", "2/3", 0.346], ["Cd", "1b", 0, 0, 0.5], ["Np", "2d", "1/3", "2/3", 0.8329], ["O", "3e", 0.5, 0, 0], ["O", "6i", 0.1774, 0.8226, 0.6822]], "relaxed_in": "r²SCAN", "before_relaxation": {"source": "a calculated one from the Alexandria database", "space_group": "P-3m1", "cell": {"a": 6.065, "c": 7.463}, "sites": [["K", "1a", 0, 0, 0], ["K", "2d", "1/3", "2/3", 0.3463], ["Cd", "1b", 0, 0, 0.5], ["Np", "2d", "1/3", "2/3", 0.8346], ["O", "3e", 0.5, 0, 0], ["O", "6i", 0.1782, 0.8218, 0.6839]]}}, "values": {"formation_energy_eV_per_atom": -2.458, "energy_above_hull_meV_per_atom": 55, "cohesive_energy_eV_per_atom": 4.99, "band_gap_eV": 0.0, "states_at_fermi_level_per_eV_per_atom": 0.74, "unenhanced_sommerfeld_coefficient_mJ_per_K2_per_mol_of_atoms": 1.76, "density_g_per_cm3": 6.15, "volume_Å3_per_atom": 15.26, "magnetic_order": "antiferromagnetic", "kind_of_order_is_decided_in_this_method": true, "net_moment_μB_per_formula_unit": 0.0, "formation_energy_with_spin_orbit_eV_per_atom": -2.502, "band_gap_with_spin_orbit_eV": 0.0, "states_at_fermi_level_with_spin_orbit_per_eV_per_atom": 0.74, "dimensions_of_bonding": 3, "is_polar": false, "nearest_neighbours_Å": {"Np–O": 1.96, "Cd–O": 2.28, "K–O": 2.96}, "neighbours": {"K1": "12 O (6 at 2.98 and 6 at 2.99 Å) [KO₁₂ cuboctahedron]", "K2": "12 O (3 at 2.96, 6 at 3.00 and 3 at 3.08 Å) [KO₁₂ cuboctahedron]", "Cd": "6 O at 2.28 Å [CdO₆ octahedron]", "Np": "6 O (3 at 1.96 and 3 at 2.12 Å) [NpO₆ octahedron]", "O1": "2 Np at 2.12 Å (180° apart) and 4 K (2 at 2.99 and 2 at 3.08 Å)", "O2": "1 Np at 1.96 Å, 1 Cd at 2.28 Å and 4 K (1 at 2.96, 1 at 2.98 and 2 at 3.00 Å)"}, "shortest_distances_of_other_pairs_Å": {"K–Np": 3.59, "K–Cd": 3.64}, "lowest_mixture_of_other_formulas": [{"formula": "K4CdNp3O12", "space_group": "Im-3m", "share_of_atoms": 0.667, "formation_energy_eV_per_atom": -2.689, "structure_is_from": "Alexandria"}, {"formula": "K2NpO4", "space_group": "I4/mmm", "share_of_atoms": 0.233, "formation_energy_eV_per_atom": -2.722, "structure_is_from": "the Materials Project"}, {"formula": "CdO", "space_group": "Fm-3m", "share_of_atoms": 0.067, "formation_energy_eV_per_atom": -1.257, "structure_is_from": "the Materials Project"}, {"formula": "O2", "space_group": "C2/m", "share_of_atoms": 0.033, "formation_energy_eV_per_atom": -0.028, "structure_is_from": "the Materials Project"}], "energy_above_that_mixture_meV_per_atom": 55}, "notes_on_the_results": {"notes": ["Through its 6 O, Cd shares corners with 6 Np. Through its 6 O, Np shares corners with 3 Cd and 3 Np (Np–O–Np 180°). That count leaves out K.", "Any gap is under 0.05 eV. Its Fermi level lies less than 0.1 eV above a gap of about 0.5 eV, with 1 electron between them for every 15 atoms, and less than 0.1 eV below a gap of about 1.4 eV, with 1 hole between them for every 15 atoms. r²SCAN puts the filled 5f levels of neptunium too high and the empty ones too low, which can close a gap. Such salts are usually insulators, so the real crystal may well have a gap."]}, "run_times": {"relaxation_and_ground_state": ["The learned potential PET-OMat, first guess at the structure, which DFT may not use (15 atoms): 13 s on 4 vCPUs (AMD EPYC).", "r²SCAN single point, 6 runs (15 atoms): from 20 s (100 k-points, spin-polarised, light settings) to 7.2 min (144 k-points, spin-polarised, light settings) on 4 vCPUs (Intel Xeon), summing to 12 min.", "r²SCAN single point, 24 runs (spin-polarised): from 16 s (15 atoms, 36 k-points) to 8.7 min (30 atoms, 72 k-points, light settings) on 16 vCPUs, summing to 40 min.", "r²SCAN relaxation (15 atoms, 144 k-points, spin-polarised, 5 steps): 51 s on 16 vCPUs (Intel Xeon).", "r²SCAN single point with band energies (15 atoms, 525 k-points, bands at 117 k-points, spin-polarised): 2.3 min on 16 vCPUs (Intel Xeon).", "r²SCAN single point with density of states (15 atoms, 100 k-points, 800-point k-mesh for the density of states, spin-polarised): 71 s on 16 vCPUs (Intel Xeon).", "r²SCAN+SOC single point with density of states (15 atoms, 100 k-points, 800-point k-mesh for the density of states): 4.0 min on 16 vCPUs (Intel Xeon).", "Together these used 14 vCPU-hours."]}}